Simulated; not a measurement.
{"property": "adsorption energy", "adsorbate": "O", "adsorbate_name": "oxygen atom", "adsorbate_formula": "O", "surface": "bare θ-TaN(0001), ending in Ta", "series": ["Adsorption of single atoms on bare θ-TaN(0001), ending in Ta, changing the element", "Adsorption of OHx on bare θ-TaN(0001), ending in Ta, changing the number of H", "Adsorption of O on the bare close-packed faces of TiN, TaN and WC, changing the compound"], "definition": "The energy of the slab with one adsorbate, less those of the relaxed clean slab and the free adsorbate, so that a negative one means binding. It has no zero-point, thermal or spin–orbit term.", "method": "Plane-wave PAW DFT, with a dipole correction and Gaussian smearing of 0.2 eV, extrapolated to none. r²SCAN+rVV10 relaxed the slabs at a cutoff of 570 eV with a shifted 2×2 mesh, and their energies are single points with a shifted 3×3 mesh. rev-vdW-DF2, vdW-DF2 and RPBE each relaxed the lowest structure and its references again, with no search of its own (so a looser form may be lower in it) and with the slab scaled to its own lattice, at 510 eV (570 for vdW-DF2). The free adsorbate is in a box, at Γ with 0.01 eV of smearing. The DFT code's cutoffs are the middle of a smooth edge, and its single points have its search for lower electronic states. The slab's runs have no spin, and that with the adsorbate was tested for a magnetic state.", "slab": "The slab was cut from the bulk crystal, with 7 atomic layers, and Ta outermost on both sides. The lowest 3 are held at the bulk's places. Its cell has 48 Ta and 36 N, and one adsorbate on one side, which is 1.12 per nm².", "search": "The learned potential PET-MAD with D3 and another learned potential proposed poses from 128 starts and 8 further moves. DFT took a few steps in 3 trials, and went on to relax 2. The search didn't look for reactions with the surface or for sites beneath it, which may lie lower. Starts were put in contact, so a barrier may lie between the gas and a structure here.", "known_errors": "Against 5 measured energies of small molecules on RuO₂, IrO₂ and TiN, r²SCAN+rVV10 failed our check. It missed them by 0.47 eV on average (41% of their mean), mostly binding too strongly. The other methods' errors in the energies were 31% in rev-vdW-DF2, 17% in vdW-DF2 and 36% in RPBE. Against the RPA on its own structures, on Cu, Ru, Mo and TiN, r²SCAN+rVV10 bound molecules more strongly by 0.42 eV on average (44%, in 38 cases), and atoms and radicals by 0.45 eV (12%, in 17). rev-vdW-DF2 did so by 21% and 13%. In 70 random cases, two searches that were at least as thorough as this one differed by over 0.05 eV in five (by up to 1.2 eV, or about 50%), and in a sixth only one of them found a minimum with the molecule whole. So a lower structure is missed in a few per cent or more. In 25 cases, 1.3 to 2 times the area moved the energy by 0.02 eV on average (1%), and 0.19 at most. On ten metallic faces two more held layers moved CO's and O's energies by 0.06 eV on average (2%), and by 0.13 at most.", "notes": ["θ-TaN has the structure of WC, and isn't the usual hexagonal phase, ε. Barrier films are mostly cubic or amorphous.", "The energies here count from a higher, metastable form."], "adsorption_energy_eV": {"r²SCAN+rVV10": -8.63, "rev-vdW-DF2": -8.63, "vdW-DF2": -8.17, "RPBE": -7.94}, "agreement": "The 4 functionals agree on the sign. They span 0.69 eV, or 8% of r²SCAN+rVV10's value.", "the_same_from_half_of_O2_eV": {"r²SCAN+rVV10": -5.8, "rev-vdW-DF2": -5.55, "vdW-DF2": -5.48, "RPBE": -5.04}, "in_r²SCAN+rVV10": {"geometry": {"about": "A bond here is a distance within 0.4 Å of the sum of two covalent radii, or 0.3 Å with H.", "binding": "It is bonded to 3 Ta of the surface, in a hollow with an atom of the next layer beneath it.", "bonds_to_the_surface": {"adsorbate O to surface Ta (which had 3 N among its neighbours)": {"ang": [2.03, 2.06, 2.06], "bond_index_ICOBI": [0.63, 0.59, 0.59]}}, "height_of_its_lowest_O_over_the_outermost_Ta_ang": 1.18, "largest_move_in_the_slab_but_for_H_ang": {"Ta": 0.03}, "shortest_distance_to_its_periodic_images_ang": 10.15}, "parts_of_the_energy_eV": {"straining_the_slab": 0.03, "joining_the_two_in_those_shapes": -8.66}, "rVV10's_term_within_the_whole_eV": -0.11, "bader_charges_e": {"net_on_the_adsorbate's_atoms": -1.24, "at_its_closest_bonds_before_and_after": {"surface Ta (which had 3 N among its neighbours)": [0.79, 1.16]}}, "work_function_clean_and_covered_eV": [5.23, 5.17], "d_band_centre_of_the_clean_site_from_the_fermi_level_eV": {"Ta": 1.42}, "moments_muB": {"free_adsorbate": 2.0, "clean_slab": 0.0, "slab_with_the_adsorbate": 0.0, "of_which_on_the_adsorbate_by_hirshfeld": 0.0}, "vibrations": {"about": "Harmonic and unscaled. The slab is fixed. Modes against the surface are rough, and those under 100 cm⁻¹ aren't listed.", "adsorbed_per_cm": [554, 351, 315], "change_of_zero_point_energy_on_adsorption_eV": 0.08}, "structure": {"about": "In Å, from the slab's nearest atom, with z along the outward normal.", "cell_ang": [[10.15, 0.0, 0.0], [-5.075, 8.79, 0.0], [0.0, 0.0, 26.0]], "adsorbate": ["O 0.83 1.44 1.16"], "nearest_atoms_of_the_slab": ["Ta 0.00 0.00 0.00", "Ta 2.54 1.46 0.00", "Ta 0.00 2.93 0.00", "N 0.84 1.46 -1.48", "Ta 2.55 -1.50 -0.03", "Ta -2.57 1.46 -0.03", "Ta 2.55 4.42 -0.03", "N 0.84 -1.47 -1.48", "N -1.69 -0.01 -1.48", "N 3.39 0.00 -1.48"]}}, "as_the_other_functionals_relaxed_it": {"rev-vdW-DF2": {"lattice_longer_by_percent": 0.3, "bond_from_its_O_to_Ta_ang": 2.05}, "vdW-DF2": {"lattice_longer_by_percent": 2.7, "bond_from_its_O_to_Ta_ang": 2.09}, "RPBE": {"lattice_longer_by_percent": 1.2, "bond_from_its_O_to_Ta_ang": 2.06}}, "orbital_levels_from_the_vacuum_eV": {"about": "An empty level within 1.2 eV of the vacuum is left out.", "r²SCAN+rVV10": {"free_adsorbate": {"highest_filled": -7.89, "lowest_empty": -5.43}}}, "runs_below": "They are those on the slab with its adsorbate, and any that ran out of memory. The references' had like inputs, and are left out with their warnings. The first steps were stopped after six on purpose, which the DFT code can call a failure.", "run_times": ["relaxations with a learned potential, and not DFT (85 atoms): 4 s on one shared H100.", "search for poses with the learned potential PET-MAD-S 1.6.0 and D3 (85 atoms): 289 s on 16 vCPUs (AMD EPYC).", "r²SCAN+rVV10 first steps from several poses in the DFT code (85 atoms): 504 s on 8 vCPUs (Intel Xeon).", "r²SCAN+rVV10 relaxation (85 atoms): 527 s on 8 vCPUs (AMD EPYC).", "r²SCAN+rVV10 forces at displaced structures, for vibrations, in the DFT code (85 atoms): 374 s on 8 vCPUs (AMD EPYC).", "r²SCAN+rVV10 single point (85 atoms): 5,575 s on 16 vCPUs (AMD EPYC).", "run in the DFT code that needed more memory: 405 s on 8 vCPUs (AMD EPYC).", "rev-vdW-DF2 relaxation (85 atoms): 107 s on 8 vCPUs (AMD EPYC).", "rev-vdW-DF2 single point (85 atoms): 185 s on 8 vCPUs (AMD EPYC).", "vdW-DF2 relaxation (85 atoms): 106 s on 8 vCPUs (AMD EPYC).", "vdW-DF2 single point (85 atoms): 178 s on 8 vCPUs (AMD EPYC).", "RPBE relaxation (85 atoms): 89 s on 8 vCPUs (AMD EPYC).", "RPBE single point (85 atoms): 90 s on 8 vCPUs (AMD EPYC)."]}